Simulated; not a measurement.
{"film": "amorphous Al–Sn–Zn oxide (Al:Sn:Zn = 1:2:4)", "defect": "one added H", "series": "Added H atoms in amorphous Al–Sn–Zn oxide (Al:Sn:Zn = 1:2:4), from site to site", "method": "Plane-wave PAW DFT in our DFT code, at the one k-point (¼, ¼, ¼) and at the film's own fixed lattice. r²SCAN found the structures, with the middle of a smooth cutoff at 330 eV in the searches and then at 540 eV. HSE06, DD-PBE0 and HISS are single points at those structures, at 510 eV. DD-PBE0 has 1/ε∞ = 0.287 of exact exchange, by the film's calculated ε∞, and HISS is a double range-separated hybrid. An even number of electrons was relaxed without spin, and then tested for a lower magnetic state in r²SCAN, but in the hybrids only at saddles with a narrow gap. \"HSE06, relaxed\" is no single point, but has each structure converged again in HSE06. At each charge DFT relaxed starting structures about the site, and for a full shell that stayed there a learned potential proposed more. The lowest form at the site was taken, which needn't be the lowest in the cell. Where hops were searched, it then settled, step by step, into any lower minimum that it reaches with its electrons kept, either over less than 0.2 eV or, if that minimum is no hop away, by a way no higher than its lowest hop. Values are for the settled form unless they say otherwise. H was searched throughout one sphere, of radius 3.5 Å about an O, so its forms lie at different places. At +1 it's a hydroxyl. At −1 it was searched as H⁻ on metal, and separately as a hydroxyl beside two electrons that metals trap within 4.2 Å of the H, and a level takes the lower of those in each method unless it says otherwise. That second search mostly began by drawing two metals together as the O between them made way, or by making room for a lone pair on any Sn, Sb or Ge. It had no learned potential, hops or settling, so how fast its form arises is unknown, and charge 0 wasn't started from it. A formation energy has the Fermi level at the conduction edge, counts O from ½O₂ and H from ½H₂ at rest, and has Kumagai and Oba's correction for a charge's images. A level (q/q′) is the Fermi level at which those charges tie. Levels are counted from the same method's conduction edge in the perfect cell, with its atoms at rest, so a negative one is in the gap and a positive one in the band. That edge is at Γ, from a 2×2×2 mesh. Electrons that spread over more than a quarter of the atoms are the band's, and give no value. Atoms' shares and charges, lengths and harmonic wavenumbers are r²SCAN's. A free energy adds the ideal gas and three modes for each atom that comes or goes, and no other change in the film's vibrations or edges. To see whether the glass itself had relaxed, each full shell's form was undone, with any missing O put back in the best of up to 25 holes. A form one hop away wasn't, and may include such a gain. It's the end of one of the lowest few hops, and others may end lower. A metal counts as bonded to O and to H within 2.35 and 2.2 Å for Al, 2.6 and 2.35 Å for Sn and 2.5 and 2.25 Å for Zn. A bond to O is broken or made if it passes that by 0.15 Å on both sides. Coordinates are in Å from the O, the vacant site, the H or the middle of two H.", "film's_making": "The film is modelled by 6 cubic and periodic cells of 165 atoms, with no surface and no hydrogen of their own. They're fully oxidised (Al at +3, Sn at +4, Zn at +2), so no cation dopes them, and they have no carriers. A learned potential cooled each from a melt, at 30 K/ps from 1,900 to 700 K, at no pressure. Its cations began mixed at random, and cells so small can't show whether they would separate. r²SCAN relaxed the cells to zero pressure, though a cube keeps a shear stress, mostly of 1 to 2 GPa, and aged them: it put a vacancy (neutral, and +2) or a proton at each O, or a hydride beside each metal atom, relaxed, undid that and relaxed again, and kept forms that were over 0.04 eV lower with no O–O or metal–metal bond. A wider search can still find lower ones. A sputtered or ALD film isn't made so, and its structure may differ.", "known_errors": "A random sample of defects was repeated, across some tens of amorphous oxides of In or Sn with various other cations. At the same structures, 34 r²SCAN levels differed in VASP by 0.03 eV, and 70 formation energies by 0.05 (root mean squares; 2 and 4% of the gap). From each method's conduction edge, 136 levels lay on average 0.53 eV higher in r²SCAN than in the RPA with G₀W₀'s edge, and 0.38 higher in HSE06 (20 and 14% of G₀W₀'s gap). DD-PBE0's and HISS's differed from the RPA's by 2 and 4% of it (root mean squares), though their gaps are 19 and 23% wider. None of those was a one-electron level, or that of a hydroxyl's own search. At 16 sites in ten oxides with other cations than In, Ga and Zn, about 50% more starts were added to r²SCAN's search for a hydroxyl at −1. Fourteen kept their energy within 0.05 eV. One came out 0.09 eV higher, and one 0.74 lower, which lowers its level by about a third of r²SCAN's gap. The following tests are of the same methods in amorphous In–Ga–Zn oxides. At 34 sites r²SCAN's search was repeated with twice the effort and another seed. Of their 60 forms, 49 kept their energy within 0.05 eV. Seven came out lower, by up to 0.4 eV (about 30% of r²SCAN's gap), and four higher, by up to 0.75. Forms in five compositions were relaxed again in cells eight times as large, in r²SCAN at the lower cutoff and with no new search. Some bare vacancies then gave their electrons to the band, and fell by 0.4 to 1.5 eV (30% of r²SCAN's gap or more), so the small cell can hold forms that a film wouldn't. They were all three neutral ones whose filled level lay within 0.3 eV of the conduction edge, three of 13 from there to 0.7, and seven of nine at +1 within 0.6, but none of 13 deeper forms. With electrons kept at the defect, 39 levels moved by 0.05 eV (root mean square; 4% of that gap), and 81 formation energies by 0.06, but 20 others, in which more than five atoms move over 0.5 Å, by 0.18 (15%). Those tests were made before the hydroxyl was searched at −1. With about twice the starts its energy stayed within 0.05 eV at 17 of 24 sites, fell at six, by up to 0.3 eV (about 25% of r²SCAN's gap), and rose at one, by 0.4. A site then also starts from the whole cell's other minima, which lowered about one in eight, by a median of 0.3 eV and up to 1.2. Others may be missed by as much. In cells eight times as large, 20 forms with two electrons trapped beside one H were relaxed again too. Five of the nine whose filled level lay over r²SCAN's conduction edge or within 0.3 eV of it gave them to the band, but none of 11 deeper ones. With their electrons kept, their levels moved by 0.05 eV (root mean square; 3% of r²SCAN's gap). With the hydroxyl, 13 r²SCAN levels differed in VASP by 0.02 eV (2% of the gap), and 11 lay on average 0.57 eV over the RPA's, HSE06's 0.36 over, DD-PBE0's 0.04 under and HISS's 0.06 over (19, 12, 1 and 2% of G₀W₀'s gap). The correction for images puts its whole charge at the H, which by a model of two point charges lowers its level by about 0.02 eV.", "lab_check": "Nothing that this method gives for defects in this film has been checked against measurements. Against six measured amorphous oxides with Sn or Mg, HSE06's gaps were on average 31% too narrow, and HISS's and DD-PBE0's 12 and 15% off (root mean squares). What follows is of the same method in oxides of In, Ga and Zn alone. We found no measured thermodynamic level or formation energy of this defect in an amorphous film, so those and their trends with composition are unchecked. r²SCAN and HSE06 make H a shallow donor in crystalline ZnO, In₂O₃ and β-Ga₂O₃, as H or muonium is observed to be, while DD-PBE0 and HISS put its (+1/−1) level 0.3 eV under β-Ga₂O₃'s conduction edge. In dense amorphous InGaZnO₄ each method makes the lowest H⁺ stabler than the lowest H⁻ up to the conduction edge, in all eight cells, and in HSE06 no neutral atom was stable at any of 58 sites, as measured carriers and muons imply. A hydroxyl beside two trapped electrons, which was searched after that check, is stabler than the cell's lowest H⁺ at the edge in one of them in DD-PBE0 and HISS, and in none in r²SCAN or HSE06. With no bar set, H⁻'s filled level there (at the 50 or so sites where it stood out from the valence band) was on average 27% shallower in HSE06 than a measured state that grows with H but may be OH's, and 3 to 6% deeper in HISS and DD-PBE0. Five of hydrogen's harmonic wavenumbers in crystalline ZnO and In₂O₃ were 5.3% from measured ones in r²SCAN (root mean square, with the stretches' anharmonicity taken out), which just misses our bar of 5%. HSE06's gap of amorphous InGaZnO₄ is 21% under measured ones, and DD-PBE0's and HISS's are 8 to 9% over.", "cell": {"atoms": "Al10 Sn20 Zn40 O95", "side_Å": 12.66, "film's_density_g/cm³": 5.56}, "site": "cell 5, site 91, an O that was chosen at random, apart from its cell's others", "cell's_gap_eV": {"r²SCAN": 1.45, "HSE06": 2.59, "DD-PBE0": 3.66, "HISS": 3.51, "HSE06, relaxed": 2.63}, "calculated_static_permittivity_in_the_correction": 12.4, "charges": [{"charge": "+1", "starting_structures": "52, of which 6 went to another place or bonding", "hydrogen_is": "a hydroxyl", "hydrogen": [{"nearest_O_Å": 0.986, "next_O_Å": 1.87, "between_those_O_Å": 2.85, "nearest_O's_metals": "Zn at 2.04 Å (4 O), Sn at 2.25 Å (6 O), Sn at 2.45 Å (6 O)", "Bader_charge_e": 0.6}], "from_the_chosen_site_Å": 3.05, "film's_change": {"furthest_move": "Zn by 0.50 Å", "bonds_broken": "1 Zn–O", "bonds_made": "1 Zn–O"}, "atoms_within_3.5_Å_xyz": "H 0.00 0.00 0.00; O 0.55 0.57 0.59; O -0.87 -1.33 -0.99; Zn -0.68 -2.27 0.78; O -1.70 1.80 -0.66; Sn 2.44 0.80 -0.60; Zn 0.78 0.05 2.55; O 1.05 1.57 -1.89; Sn -1.32 1.99 1.30; Zn 0.91 -2.10 -1.47; O 0.27 -1.76 2.44; O 2.49 -1.04 -1.38; Sn -0.79 1.69 -2.75; O -2.71 0.59 1.85; O 0.98 -3.25 0.30", "H's_wavenumbers_cm⁻¹": [3318, 1109, 886], "formation_energy_eV": {"r²SCAN": -0.69, "HSE06": -0.53, "DD-PBE0": -0.1, "HISS": -0.2, "HSE06, relaxed": -0.49}, "of_which_the_images'_correction_in_r²SCAN_eV": 0.12, "to_add_for_a_free_energy_eV": {"for its H, against 0.05 bar of H₂": {"100 °C": 0.45, "250 °C": 0.57}}}, {"charge": "0", "searched_without": "any start from the hydroxyl beside trapped electrons, which with one electron may be a form too, and the lowest", "starting_structures": "2, of which 1 gave electrons to the conduction band", "hydrogen_is": "H on metal", "hydrogen": [{"nearest_O_Å": 2.222, "its_metals": "Zn at 1.78 Å (4 O), Zn at 1.79 Å (4 O)", "Bader_charge_e": -0.18}], "from_the_chosen_site_Å": 2.19, "film's_change": {"furthest_move": "Zn by 0.29 Å"}, "formation_energy_eV": {"r²SCAN": 1.95, "HSE06": 2.31, "DD-PBE0": 2.35, "HISS": 2.44}}, {"charge": "−1", "searched_as": "H⁻ on metal", "starting_structures": "45, of which 6 went to another place or bonding and 5 gave electrons to the conduction band", "hydrogen_is": "H on metal", "hydrogen": [{"nearest_O_Å": 2.335, "its_metals": "Zn at 1.63 Å (4 O), Zn at 1.78 Å (4 O)", "Bader_charge_e": -0.43}], "from_the_chosen_site_Å": 2.25, "film's_change": {"furthest_move": "Zn by 0.46 Å", "bonds_broken": "1 Zn–O"}, "atoms_within_3.5_Å_xyz": "H 0.00 0.00 0.00; Zn -0.63 -1.50 -0.18; Zn 0.30 0.50 -1.68; O 1.06 0.96 1.85; O -0.18 -1.38 -2.15; O 1.90 1.38 -1.02; O -1.15 2.10 -1.12; Zn 1.20 2.35 0.48; O -0.96 -1.55 2.17; O -2.63 -1.01 -0.37; O -2.22 0.84 1.64; Sn -0.57 0.32 2.92; Sn -2.83 1.12 -0.37; Zn 3.11 0.03 -0.40; O 0.49 -3.13 0.06; O 2.74 -1.74 -1.04; Zn -2.81 -1.07 1.62", "H's_wavenumbers_cm⁻¹": [1579, 1153, 535], "highest_filled_Kohn–Sham_level_with_over_8%_on_H,_where_near_or_over_the_valence_edge_eV": {"r²SCAN": -0.57, "HSE06": -1.49, "DD-PBE0": -2.51, "HISS": -2.23, "HSE06, relaxed": -1.59}, "formation_energy_eV": {"r²SCAN": 1.35, "HSE06": 1.21, "DD-PBE0": 0.74, "HISS": 0.79, "HSE06, relaxed": 1.16}, "of_which_the_images'_correction_in_r²SCAN_eV": 0.12, "to_add_for_a_free_energy_eV": {"for its H, against 0.05 bar of H₂": {"100 °C": 0.32}}}, {"charge": "−1", "searched_as": "a hydroxyl beside two trapped electrons", "starting_structures": "107, of which 18 trapped their charge elsewhere in the film, 31 gave electrons to the conduction band and 12 went to another place or bonding. The structure given was relaxed from a minimum of another search in this cell", "hydrogen_is": "a hydroxyl", "hydrogen": [{"nearest_O_Å": 0.982, "next_O_Å": 1.95, "between_those_O_Å": 2.88, "nearest_O's_metals": "Zn at 2.07 Å (4 O), Zn at 2.07 Å (5 O), Sn at 2.21 Å (4 O)", "Bader_charge_e": 0.61}], "trapped_electrons": {"in_a_bond_or_lone_pair_whose_level_is_mixed_with_r²SCAN's_highest_valence_state,_or_lies_under_it": "Sn with 4 O (and gains 0.90 e), Sn with 5 O (and gains 0.28 e)", "closest_of_those_metals": "Sn–Sn at 2.88 Å, against 3.24 in the perfect film"}, "from_the_chosen_site_Å": 3.23, "film's_change": {"furthest_move": "O by 2.99 Å", "move_over_0.5_Å": "4 O and 2 Zn", "bonds_broken": "2 Sn–O and 4 Zn–O", "bonds_made": "2 Sn–O and 5 Zn–O"}, "atoms_within_3.5_Å_xyz": "H 0.00 0.00 0.00; O -0.57 -0.47 0.65; O 0.67 1.53 -1.02; Zn -2.17 0.81 0.95; Zn 0.18 -0.31 2.57; Zn -0.99 1.28 -2.10; O -0.80 -0.72 -2.53; Sn -1.34 -2.42 -0.04; O 0.58 -2.91 -0.25; O -2.59 1.38 -0.84; O -1.37 0.95 2.74; O 1.64 -1.73 2.20; Zn 2.44 1.19 -1.82; Zn 1.75 -2.23 -1.65; Sn 0.61 3.39 -0.20", "H's_wavenumbers_cm⁻¹": [3425, 910, 852], "trapped_electrons'_Kohn–Sham_level_eV": {"HSE06": -2.25, "DD-PBE0": -3.24, "HISS": -2.96, "HSE06, relaxed": -2.26}, "formation_energy_eV": {"r²SCAN": 0.28, "HSE06": 0.07, "DD-PBE0": -0.39, "HISS": -0.25, "HSE06, relaxed": 0.03}, "of_which_the_images'_correction_in_r²SCAN_eV": 0.03, "relaxed_at_+1,_in_r²SCAN_at_the_lower_cutoff": {"over_the_form_given_at_+1_eV": 2.7, "film's_furthest_atom_from_its_first_place_Å": 2.98}}], "level_(+1/−1)_from_the_conduction_edge_eV": {"r²SCAN": 0.49, "HSE06": 0.3, "DD-PBE0": -0.14, "HISS": -0.03, "HSE06, relaxed": 0.26}, "that_level_with_each_form_at_−1_eV": {"searched as H⁻ on metal": {"r²SCAN": 1.02, "HSE06": 0.87, "DD-PBE0": 0.42, "HISS": 0.5, "HSE06, relaxed": 0.83}, "searched as a hydroxyl beside two trapped electrons": {"r²SCAN": 0.49, "HSE06": 0.3, "DD-PBE0": -0.14, "HISS": -0.03, "HSE06, relaxed": 0.26}}, "stable_charge_at_the_conduction_edge,_before_any_hop": {"r²SCAN": "+1", "HSE06": "+1", "DD-PBE0": "−1", "HISS": "−1", "HSE06, relaxed": "+1"}, "those_methods_agree_on_it": false, "notes": ["At charge 0, in relaxed HSE06, the electrons lie in the conduction band, so there is no value.", "At charge 0, the program warns of gap_may_close in relaxed HSE06.", "At charge 0, relaxing in HSE06 led to another structure, with a move of 1.4 Å, so that has no value.", "In the second form at −1, the film doesn't go back once the defect is undone, but in r²SCAN stays 0.82 eV over where it began."], "note_on_the_runs": "A run of rough relaxations has up to four, with the time of all and the steps of the longest.", "run_times": ["rough r²SCAN relaxations of a search, in our DFT code, 62 runs (165 to 166 atoms): 62 to 2,293 s each on 4 vCPUs (AMD EPYC, AMD EPYC 9755, Intel Xeon).", "relaxations with a learned potential, and not DFT, 2 runs (166 atoms): 6 to 8 s each on one shared H100.", "r²SCAN relaxation and single point, in our DFT code, 7 runs (165 to 166 atoms): 231 to 569 s each on 8 vCPUs (AMD EPYC, AMD EPYC 9755, Intel Xeon).", "single points in HSE06, DD-PBE0, HISS, with the search for lower states, in our DFT code, 5 runs (165 to 166 atoms): 39 to 96 s each on one H100.", "HSE06 relaxation and single point, in our DFT code, 5 runs (165 to 166 atoms): 21 to 56 s each on one H100.", "r²SCAN force constants by finite differences, in our DFT code, 3 runs (166 atoms): 364 to 815 s each on 8 vCPUs (AMD EPYC 9755, Intel Xeon).", "the molecule H₂ in each method, in our DFT code (2 atoms): 43 s on one H200.", "single points in r²SCAN, HSE06, DD-PBE0, HISS, with the search for lower states, in our DFT code (165 atoms): 123 s on one H100.", "single points in HSE06, with the search for lower states, in our DFT code (165 atoms): 40 s on one H100."]}